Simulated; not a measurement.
{"formula": "KY(SeO4)2", "space_group": "C2/m", "property": "relaxed structure and formation energy", "method": {"name": "r²SCAN", "program": "dft", "known_error": "On oxides and halides in our tests, it missed measured formation enthalpies by 0.07 eV per atom and volumes by 1% on average. Its competing phases and elements may have used any of our builds. Put on one zero, their energies agreed within 0.13 meV per atom in nine of ten, but about one magnetic run in fifty ended in another state."}, "notes": ["A learned potential took the relaxation's first steps, and DFT finished it. No distortion of lower symmetry was looked for, except any that an order of spins or orbitals brings, so the crystal may be unstable against one.", "The hull is built from a list of measured and predicted phases of these elements, in the same method. Most of those were relaxed by a learned potential and then loosely by DFT, which in a few left the potential's cell as it was.", "In our tests the cohesive energies of 22 transition metals missed by 0.4 eV per atom on average, and a compound carries its elements' errors in proportion.", "A label such as O1 counts that element's sites, in the structure's order.", "The formation energy is relative to bcc K, hcp Y (ferromagnetic in r²SCAN, unlike the real metal; the moments lower that metal by about 40 meV per Y atom), trigonal Se and O₂ molecules.", "The gap in r²SCAN is typically 20 to 30% too narrow, by our tests."], "values": {"formation_energy_eV_per_atom": -1.687, "energy_above_hull_meV_per_atom": 16, "cohesive_energy_eV_per_atom": 4.42, "band_gap_eV": 4.81, "gap_is_direct": false, "least_direct_gap_eV": 4.89, "density_g_per_cm3": 3.29, "volume_Å3_per_atom": 17.38, "magnetic_order": "none", "dimensions_of_bonding": 3, "is_polar": false, "nearest_neighbours_Å": {"Se–O": 1.61, "Y–O": 2.22, "K–O": 2.85}, "neighbours": {"K": "10 O (2 at 2.85, 4 at 2.88 and 4 at 3.43 Å)", "Y": "6 O (2 at 2.22 and 4 at 2.27 Å) [YO₆ octahedron, angles 85 to 95°]", "Se": "4 O (1 at 1.61, 1 at 1.65 and 2 at 1.66 Å) [SeO₄ tetrahedron, angles 106 to 115°]", "O1": "1 Se at 1.65 Å and 1 Y at 2.22 Å", "O2": "1 Se at 1.61 Å and 3 K (1 at 2.85 and 2 at 3.43 Å)", "O3": "1 Se at 1.66 Å, 1 Y at 2.27 Å and 1 K at 2.88 Å"}, "shortest_distances_of_other_pairs_Å": {"K–Se": 3.79}, "lowest_mixture_of_other_formulas": [{"formula": "Y2(SeO4)3", "space_group": "Pbcn", "share_of_atoms": 0.708, "formation_energy_eV_per_atom": -1.723, "structure_is_from": "the Materials Project"}, {"formula": "K2SeO4", "space_group": "Pnma", "share_of_atoms": 0.292, "formation_energy_eV_per_atom": -1.55, "structure_is_from": "the Materials Project"}], "energy_above_that_mixture_meV_per_atom": -15}, "structure": {"cell": {"a": 8.899, "b": 5.733, "c": 8.191, "beta": 93.12}, "sites": [["K", "2a", 0, 0, 0], ["Y", "2c", 0, 0, 0.5], ["Se", "4i", 0.3708, 0, 0.7247], ["O", "4i", 0.2439, 0, 0.5705], ["O", "4i", 0.3024, 0, 0.9029], ["O", "8j", 0.0232, 0.2661, 0.2984]], "relaxed_in": "r²SCAN", "before_relaxation": {"source": "a calculated one from the Alexandria database", "space_group": "C2/m", "cell": {"a": 9.174, "b": 5.787, "c": 8.373, "beta": 91.75}, "sites": [["K", "2a", 0, 0, 0], ["Y", "2c", 0, 0, 0.5], ["Se", "4i", 0.3614, 0, 0.7234], ["O", "4i", 0.2356, 0, 0.5744], ["O", "4i", 0.296, 0, 0.9035], ["O", "8j", 0.0332, 0.265, 0.3017]]}}, "notes_on_the_results": {"notes": ["Through its 6 O, Y shares corners with 6 Se. Through its 4 O, Se shares corners with 3 Y. That count leaves out K.", "The crystal lies 16 meV per atom above another structure of this formula, one built by analogy with a form of KNdS₂O₈, in space group P-1. That structure has a formation energy of −1.703 eV per atom and 14.4 Å³ per atom, and is listed with 24 atoms in its primitive cell. On its own mesh of k-points, that structure's gap is 4.6 eV in r²SCAN.", "No moments survive from a start with parallel spins.", "The band gap is indirect, from the zone-boundary point k = (1, 0, 0) to Γ. The least direct gap lies at Γ. Here k is in the reciprocal axes of the conventional cell."]}, "run_times": {"relaxation_and_ground_state": ["The learned potential PET-MAD, first guess at the structure, which DFT may not use (12 atoms): 19 s on 4 vCPUs (AMD EPYC).", "r²SCAN single point (12 atoms, 48 k-points, spin-polarised): 15 s on 4 vCPUs (Intel Xeon Platinum 8488C).", "r²SCAN single point (12 atoms, 196 k-points): 3 s on one H100 GPU.", "r²SCAN relaxation (12 atoms, 48 k-points, 8 steps): 9 s on 4 vCPUs (Intel Xeon 6975P-C).", "r²SCAN single point with band energies, 2 runs (12 atoms, 48 k-points): 7 s (bands at 42 k-points) and 27 s (bands at 104 k-points) on 4 vCPUs (Intel Xeon).", "Together these used 5.1 vCPU-minutes and 3 s of an H100."]}}